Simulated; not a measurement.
{"formula": "CsRb2GdF6", "space_group": "C2/m", "property": "magnetic ground state among collinear orders", "method": {"name": "r²SCAN", "program": "dft", "known_error": "On compounds whose moments are Gd's in our tests, it told rightly whether a magnet has a net moment or is an antiferromagnet in 74 of 88, and gave a net moment to 14 of the 68 antiferromagnets. Its competing phases and elements may have used any of our builds. Put on one zero, their energies agreed within 0.13 meV per atom in nine of ten, but about one magnetic run in fifty ended in another state."}, "notes": ["The moments are spins alone, and a site's is that within a sphere whose radius is about 0.4 of its atom's shortest bond.", "The gap of a halide in r²SCAN is typically 25 to 35% too narrow, by our tests."], "caution": "Some of these results are doubtful; see the notes after them.", "structure": {"cell": {"a": 11.615, "b": 6.81, "c": 6.912, "beta": 123.04}, "sites": [["Cs", "2a", 0, 0, 0], ["Rb", "4i", 0.2452, 0, 0.7179], ["Gd", "2d", 0, 0.5, 0.5], ["F", "4i", 0.2993, 0, 0.1618], ["F", "8j", 0.081, 0.2732, 0.3735]], "relaxed_in": "r²SCAN", "starting_structure": "a calculated one from the Alexandria database"}, "values": {"magnetic_order": "ferromagnetic", "kind_of_order_is_decided_in_this_method": false, "net_moment_μB_per_formula_unit": 7.0, "magnetisation_T": 0.36, "site_moments_μB": {"Gd": 6.84}}, "ground_state": {"method": "r²SCAN", "program": "dft", "energy_above_hull_meV_per_atom": 38}, "notes_on_the_results": {"notes": ["The lowest orders that were compared lie within 1 meV per magnetic atom of each other, so in this method the crystal would order only below about 10 K, if at all, unless other pairs of spins couple more strongly.", "The magnetic order is undecided, since the lowest states are too close to rank with confidence. One of them has opposed spins and no net moment, and the values are for another.", "This is the lowest state found from six collinear starts. With the full k-points, and relaxed only where that promised a gain, the best other state, in which the share of Gd–Gd pairs that are opposed is half at 6.73 Å and all at 6.91 Å, lies within 0.1 meV per Gd of it."]}}